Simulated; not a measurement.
{"formula": "Ba5Cr5O14", "space_group": "C2/m", "property": "magnetocrystalline anisotropy and orbital moments", "method": {"name": "r²SCAN with spin–orbit coupling, by second variation with a local stand-in for r²SCAN's exchange–correlation kernel in the spins' response", "program": "dft", "known_error": "On insulators with first-row d³ or high-spin d⁵ ions in our tests, it missed the measured anisotropy by up to 0.35 meV per magnetic atom."}, "notes": ["The finest k-mesh has 1,152 points, with 186 empty bands and a smearing of 0.1 eV.", "In the calculated order, spins are opposed in all of the Cr1–Cr2 pairs at 2.51 Å. An element's sites are numbered as they come in the structure. The real crystal's pattern can be another.", "The remaining notes are on the crystal's structure and ground state.", "In our tests on oxides, the gap in r²SCAN with a U missed measured ones by 0.5 eV on average, and was about as often too wide as too narrow.", "r²SCAN+U can choose the wrong magnetic order, or give one to a crystal that really has none.", "With a U, an order of the d orbitals can distort a crystal far more than it really does."], "caution": "Some of these results are doubtful; see the notes after them.", "values": {"anisotropy_constant_MJ_per_m3": null}, "structure": {"cell": {"a": 9.958, "b": 5.726, "c": 11.945, "beta": 90.3}, "sites": [["Ba", "2a", 0, 0, 0], ["Ba", "4i", 0.332, 0, 0.5781], ["Ba", "4i", 0.3346, 0, 0.2304], ["Cr", "2c", 0, 0, 0.5], ["Cr", "4i", 0.0038, 0, 0.2899], ["Cr", "4i", 0.332, 0, 0.8665], ["O", "4i", 0.1529, 0, 0.3972], ["O", "4i", 0.1658, 0, 0.8064], ["O", "4i", 0.3324, 0, 0.008], ["O", "8j", 0.0723, 0.2241, 0.6004], ["O", "8j", 0.0842, 0.2498, 0.1918]], "relaxed_in": "r²SCAN+U (U = 1 eV on Cr)", "starting_structure": "a calculated one from the Materials Project"}, "ground_state": {"method": "r²SCAN+U", "program": "dft", "energy_above_hull_meV_per_atom": 0, "magnetic_order": "ferrimagnetic"}, "notes_on_the_results": {"notes": ["None of the figures below is given as a value, since r²SCAN loses the gap that the crystal has in its ground state.", "Spin–orbit coupling is added to the collinear state by second variation. In r²SCAN the spin moments within atomic spheres are Cr1 1.62, Cr2 −2.28, Cr3 1.34 μB. This calculation leaves out the U, so its moments and gap differ from the ground state's.", "The easiest direction comes out as b. Spins along [0.15 0 1] cost 761.43 meV per magnetic atom more, and along [1 0 −0.10], the hardest, 761.45. The barrier between the first two is K = 1791.21 MJ/m³, to within about 2.75 from the k-points and their smearing.", "Orbital moments within atomic spheres, in second variation, with the spins along b and then along [0.15 0 1], and positive where parallel to the atom's spin: Cr1 −0.034 and −0.004; Cr2 −0.022 and −0.018; Cr3 −0.025 and −0.033 μB.", "The remaining notes are on the crystal's structure and ground state.", "The crystal's structure is within 0.1 Å of space group P-3m1.", "The crystal's relaxation began in space group P-3m1 with 24 atoms in the primitive cell, and didn't keep that symmetry."]}, "run_times": {"this_property": ["r²SCAN single point with force-theorem magnetic anisotropy, 3 runs (24 atoms, spin-polarised): from 68 s (50 k-points) to 11 min (144 k-points, 1,152-point k-mesh for the non-self-consistent bands) on 16 vCPUs, summing to 15 min.", "pymatgen, Ewald sums of magnetic dipoles: 1 s on 4 vCPUs (AMD EPYC).", "Together these used 3.9 vCPU-hours."]}}